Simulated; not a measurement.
{"series": "The resistivity of foreign atoms between the sites of OsSi (CsCl type)", "what_changes": "the foreign element", "about": "These values are gathered from the members' own records, and the series may have further members that aren't given here. A pair of members is compared in the methods that have both. The methods disagree on it if two put it in opposite orders, each by more than any stated margin, and it's otherwise too close to tell if one is within that margin. Signs are counted likewise. A percentage is null where the mean size is within the margin. Agreement between methods doesn't show that they're right.", "quantities": [{"quantity": "the added resistivity in the dilute limit, in µΩ·cm per at.%, as a mean over directions", "methods_and_checks": ["The cold residual resistivity of a lone relaxed defect, by plane-wave PAW DFT, with no spin–orbit coupling. This method passed its lab check on elemental metals. The main method differed from the measured residual resistivities of 67 solutes and vacancies, in 12 elemental metals, by 30% on average, where our limit for passing is 35%. The 6 vacancies were off by a factor of 1.6 on average (5 too high), and the 12 solutes in cobalt by a factor of 1.6 on average (11 too low). The worst was a magnetic solute, too low by a factor of 4.9 in r²SCAN, but within a quarter in three other functionals. The main method differed from 6 less certain values, among them Ru's only two, by a factor of 2.3 on average. We found no measurement for Rh, Ir or a compound."], "members": [{"member": "C", "note": "The small cell's value is 17% higher, so the large one's may not have converged. Spin–orbit coupling, which these values lack, raises the small cell's by 113%.", "r²SCAN": 16.0, "PBEsol": 14.7, "RPBE": 14.0, "LAK": 17.4}, {"member": "N", "note": "Spin–orbit coupling, which these values lack, raises the small cell's by 81%.", "r²SCAN": 17.9, "PBEsol": 17.6, "RPBE": 17.1, "LAK": 18.6}, {"member": "O", "note": "Spin–orbit coupling, which these values lack, raises the small cell's by 59%.", "r²SCAN": 25.7, "PBEsol": 25.1, "RPBE": 24.1, "LAK": 26.0}, {"member": "Cl", "note": "The small cell's value is 43% lower, so the large one's may not have converged. Its r²SCAN energy of formation is about 0.7 eV lower than in the small cell, and so may not have converged. Spin–orbit coupling, which these values lack, raises the small cell's by 69%.", "r²SCAN": 18.8, "PBEsol": 17.4, "RPBE": 17.6, "LAK": 20.2}], "agreement": {"margin": 0.1, "all methods": {"on_each_member's_sign": {"agree": 4, "disagree": 0}, "on_each_pair's_order": {"agree": 5, "disagree": 1}}, "PBEsol against r²SCAN": {"on_each_member's_sign": {"agree": 4, "disagree": 0}, "on_each_pair's_order": {"agree": 5, "disagree": 1}, "mean_difference": -0.9, "mean_absolute_difference_as_percent_of_the_mean_size": 4.6, "mean_absolute_difference_in_changes_between_members_as_percent_of_their_mean_size": 13.3}, "RPBE against r²SCAN": {"on_each_member's_sign": {"agree": 4, "disagree": 0}, "on_each_pair's_order": {"agree": 6, "disagree": 0}, "mean_difference": -1.4, "mean_absolute_difference_as_percent_of_the_mean_size": 7.1, "mean_absolute_difference_in_changes_between_members_as_percent_of_their_mean_size": 13.3}, "LAK against r²SCAN": {"on_each_member's_sign": {"agree": 4, "disagree": 0}, "on_each_pair's_order": {"agree": 6, "disagree": 0}, "mean_difference": 0.95, "mean_absolute_difference_as_percent_of_the_mean_size": 4.8, "mean_absolute_difference_in_changes_between_members_as_percent_of_their_mean_size": 13.3}}}]}